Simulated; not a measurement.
{"formula": "AgGaTe2", "space_group": "I-42d", "property": "orbital make-up of the electronic states", "method": {"name": "r²SCAN+rVV10, with Löwdin's projections of the states", "program": "our DFT code", "known_error": "In our tests on 61 crystals, our DFT code and VASP agreed within 0.05 eV on a centre and 1 point on a share nine times in ten, but another choice of orbitals often changes a share by 10 to 60% of itself, and typically moves a centre by 0.1 eV, or by 0.3 for an early metal's d and 0.7 for a metal's p."}, "notes": ["Our DFT code projects the states on free atoms' orbitals, made orthogonal by Löwdin's method, and our own script averages over energy, so counts and shares are approximate.", "A shell's centre is the mean energy of the middle 80% of its filled states, over all its element's atoms, and its marks are the means around their 10% and 90% points. Its count includes its share of the bonds, so a formally empty shell has one too.", "Energies are from the valence-band top, and states are counted down to −12 eV, or −17 for Ga 4s, Ga 4p, Te 5s and Te 5p. A shell may have gaps between its marks, so its centre is a mean and needn't be a level. Weight in a distant band can pull a mark far out, and the centre too.", "The shares of the highest filled and the lowest empty state are means over any states that are degenerate with them. Those within 0.3 eV can differ, since a flatter band nearby can outweigh that state.", "The rest of the states lies in shells that aren't named, such as most elements' outer s, or in no orbital, as between the atoms. Most metals' empty p shells aren't projected on, so their neighbours' counts and shares take in part of that weight.", "These states are calculated without spin–orbit coupling, which would split Te 5p.", "The remaining notes are on the crystal's structure and ground state.", "r²SCAN+rVV10 puts Cu's and Ag's filled d levels too high, so such a compound's gap is typically 0.6 to 1.1 eV too narrow, and can close.", "With spin–orbit coupling a gap in r²SCAN+rVV10 is usually too narrow, so it needn't be nearer the real one than the gap without."], "caution": "Some of these results are doubtful; see the notes after them.", "values": {"filled_shells": {"Ag 4d": {"electrons_per_atom": 9.9, "centre_eV": -4.0, "lower_mark_eV": -4.6, "upper_mark_eV": -2.3}, "Ga 4s": {"electrons_per_atom": 1.2, "centre_eV": -7.35, "lower_mark_eV": -12.1, "upper_mark_eV": -4.2}, "Ga 4p": {"electrons_per_atom": 1.9, "centre_eV": null, "lower_mark_eV": null, "upper_mark_eV": -1.7}, "Te 5s": {"electrons_per_atom": 1.7, "centre_eV": -11.46, "lower_mark_eV": -12.3, "upper_mark_eV": -7.4}, "Te 5p": {"electrons_per_atom": 4.4, "centre_eV": -2.83, "lower_mark_eV": -5.6, "upper_mark_eV": -0.8}}, "shares_within_0.3_eV_of_the_valence_band_top_percent": {"Te 5p": 79, "Ag 4d": 15, "Ga 4p": 2, "the rest": 3}, "shares_within_0.3_eV_of_the_conduction_band_bottom_percent": {"Ga 4s": 30, "Te 5p": 26, "Te 5s": 21, "Ag 4d": 1, "the rest": 21}, "shares_of_the_highest_filled_state_percent": {"Te 5p": 82, "Ag 4d": 15, "the rest": 2}, "shares_of_the_lowest_empty_state_percent": {"Ga 4s": 33, "Te 5s": 26, "Te 5p": 15, "the rest": 26}}, "structure": {"cell": {"a": 6.327, "c": 12.05}, "sites": [["Ag", "4a", 0, 0, 0], ["Ga", "4b", 0, 0, 0.5], ["Te", "8d", 0.2684, 0.25, 0.125]], "relaxed_in": "r²SCAN+rVV10", "starting_structure": "a measured one from the Crystallography Open Database"}, "ground_state": {"method": "r²SCAN+rVV10", "program": "our DFT code", "energy_above_hull_meV_per_atom": 0, "magnetic_order": "none"}, "notes_on_the_results": {"notes": ["Part of Ga 4p lies far down, among the s bands, which pull its lower mark down to −11.5 eV, and can pull its centre too, which comes out at −4.99 eV, so neither is given as a value.", "At the conduction-band bottom the band is so light that few k-points lie near it, so the shares within 0.3 eV of it may be off by 10 points.", "The remaining notes are on the crystal's structure and ground state.", "Learned potentials relaxed some other structures of this formula and put them higher, and DFT didn't calculate them, so one may still be lower."]}, "run_times": {"this_property": ["Our DFT code, r²SCAN+rVV10 single point with density of states (8 atoms, 5×5×5 k-mesh, 10×10×10 k-mesh for the density of states): 26 s on 16 vCPUs (AMD EPYC)."]}}